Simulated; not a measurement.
{"formula": "C5H15B10IO2", "space_group": "P-1", "property": "effective masses", "method": {"name": "r²SCAN+rVV10 without spin–orbit coupling or phonons, as the bare bands' conductivity masses, averaged over each edge's carriers at 300 K", "program": "The DFT code and BoltzTraP2 26.3.1"}, "notes": ["A carrier's mass is the harmonic mean over directions.", "The distance to the next band is the least at one k-point, among the states within 0.1 eV of the edge.", "A density-of-states mass gives the effective density of states at 300 K, and can lie under the conductivity mass where a band isn't parabolic.", "Spin–orbit coupling on its heavy atoms can change the masses markedly.", "Values are capped at 50 mₑ. A heavier mass is only rough, and the interpolation's noise can make it far too light.", "Coordinates of k are in the reciprocal axes of the conventional cell.", "The remaining notes are on the crystal's structure and ground state.", "In a crystal of molecules, the gap in r²SCAN+rVV10 was typically 35 to 45% narrower than by G₀W₀ in our tests.", "With spin–orbit coupling a gap in r²SCAN+rVV10 is usually too narrow, so it needn't be nearer the real one than the gap without."], "structure": {"cell": {"a": 6.444, "b": 10.5, "c": 10.883, "alpha": 66.07, "beta": 88.82, "gamma": 80.28}, "sites": [["C", "2i", 0.0584, 0.0539, 0.3259], ["C", "2i", 0.1563, 0.8555, 0.7129], ["C", "2i", 0.2582, 0.4708, 0.7982], ["C", "2i", 0.2947, 0.6125, 0.791], ["C", "2i", 0.4326, 0.3374, 0.8941], ["H", "2i", 0.0787, 0.8066, 0.0136], ["H", "2i", 0.0469, 0.9457, 0.3422], ["H", "2i", 0.0928, 0.72, 0.3196], ["H", "2i", 0.1339, 0.4872, 0.2061], ["H", "2i", 0.1228, 0.0524, 0.4184], ["H", "2i", 0.1307, 0.5442, 0.5612], ["H", "2i", 0.1672, 0.4035, 0.0372], ["H", "2i", 0.1677, 0.0925, 0.2469], ["H", "2i", 0.2203, 0.8453, 0.809], ["H", "2i", 0.2332, 0.0311, 0.8632], ["H", "2i", 0.2706, 0.8935, 0.637], ["H", "2i", 0.345, 0.8566, 0.1487], ["H", "2i", 0.3956, 0.1143, 0.0852], ["H", "2i", 0.422, 0.5472, 0.3316], ["H", "2i", 0.448, 0.6341, 0.0584], ["B", "2i", 0.0153, 0.4255, 0.8049], ["B", "2i", 0.0476, 0.2946, 0.7394], ["B", "2i", 0.0559, 0.244, 0.917], ["B", "2i", 0.1729, 0.4448, 0.6649], ["B", "2i", 0.1859, 0.3607, 0.9522], ["B", "2i", 0.2383, 0.1495, 0.8455], ["B", "2i", 0.3114, 0.274, 0.6903], ["B", "2i", 0.3255, 0.1915, 0.9757], ["B", "2i", 0.4435, 0.3909, 0.7238], ["B", "2i", 0.4826, 0.2092, 0.8362], ["O", "2i", 0.1365, 0.7138, 0.7254], ["O", "2i", 0.4502, 0.6244, 0.8428], ["I", "2i", 0.3962, 0.2189, 0.5209]], "relaxed_in": "r²SCAN+rVV10", "starting_structure": "a measured one from the Crystallography Open Database"}, "values": {"electron_mass_mₑ": 7.8, "electron_masses_by_direction_mₑ": {"at 5° from [110]": 4.2, "at 24° from the normal to the bc plane": 7.1, "at 2° from the normal to the ab plane": "over 50"}, "electron_density_of_states_mass_mₑ": 6.1, "effective_density_of_conduction_states_at_300_K_per_cm3": 3.8e+20, "conduction_bottom_at": "zone-boundary point k = (0.5, 0.5, 0.5)", "distance_to_the_next_conduction_band_eV": 0.04, "hole_mass_mₑ": "over 50", "hole_masses_by_direction_mₑ": {"at 18° from b": 45, "at 22° from [11−1]": "over 50", "at 19° from [101]": "over 50"}, "hole_density_of_states_mass_mₑ": 20, "effective_density_of_valence_states_at_300_K_per_cm3": 2.3e+21, "valence_top_at": "zone-boundary point k = (0.5, 0.5, 0.5)", "distance_to_the_next_valence_band_eV": 0.03}, "ground_state": {"method": "r²SCAN+rVV10", "program": "dft", "energy_above_hull_meV_per_atom": 225, "magnetic_order": "none"}, "notes_on_the_results": {"notes": ["Electrons, whose edge lies at the zone-boundary point k = (0.5, 0.5, 0.5): 4.25 mₑ at 5° from [110], 7.09 at 24° from the normal to the bc plane and 120 at 2° from the normal to the ab plane, with a harmonic mean of 7.80. Their density-of-states mass, with all bands and valleys, is 6.09 mₑ. At the edge's own wavevector, the next band lies 0.22 eV higher. Among the states within 0.1 eV of the edge, that vertical distance falls to about 0.04 eV.", "Holes, whose edge lies at the zone-boundary point k = (0.5, 0.5, 0.5): 45.4 mₑ at 18° from b, 200 at 22° from [11−1] and 230 at 19° from [101], with a harmonic mean of 96. Their density-of-states mass, with all bands and valleys, is 20.1 mₑ. At the edge's own wavevector, the next band lies 0.08 eV lower. Among the states within 0.1 eV of the edge, that vertical distance falls to about 0.03 eV.", "The remaining notes are on the crystal's structure and ground state.", "Its volume ends 5% smaller than in the measured structure from which it began. The calculation leaves out thermal and zero-point expansion."], "on_the_method": {"known_error": "We have no test on crystals of molecules or on bands as narrow as its electrons' and holes', whose masses depend strongly on the functional, and whose real carriers often hop as small polarons."}}, "run_times": {"this_property": ["r²SCAN+rVV10 single point with band energies, 4 runs (66 atoms, 16 k-points): from 21 s (bands at 50 k-points) to 2.0 min (bands at 320 k-points) on 16 vCPUs (Intel Xeon), summing to 4.4 min.", "BoltzTraP2, band interpolation and Boltzmann transport (66 atoms, 6 bands, 196 irreducible k-points): 3 s on 4 vCPUs (Intel Xeon).", "Together these used 71 vCPU-minutes."]}}